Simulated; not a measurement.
{"formula": "Cd2V2O7", "space_group": "C2/m", "property": "infrared spectrum", "method": {"name": "r²SCAN, from the harmonic vibrations at Γ and the Born charges", "program": "dft", "known_error": "In our tests of r²SCAN on 200 measured infrared and Raman lines of 41 crystals, half of the frequencies were within 1.6% and nine in ten within 7%, soft ones worst, but no intensity was compared with a measurement."}, "notes": ["By symmetry, the optical modes are 8Ag + 7Bg, seen in Raman spectra alone; and 6Au + 9Bu, seen in infrared spectra alone.", "Only a few kinds of bond are examined in naming a mode's motion, so it may also stretch others.", "The lines are at their harmonic, transverse frequencies. Stability away from Γ wasn't calculated. Intensities are areas, averaged over directions and for a mole of the formula as it's written. A relative one has the largest as 100, and is null where symmetry forbids the line. Brackets give the direction of the field that is absorbed. Only the main shares of the kinetic energy are given.", "The remaining notes are on the crystal's structure and ground state.", "In our tests on thirteen oxides of pentavalent V, the gap in r²SCAN was from 13% narrower than the measured one to 30% wider, and more often wider."], "caution": "Some of these results are doubtful; see the notes after them.", "structure": {"cell": {"a": 7.049, "b": 9.028, "c": 4.991, "beta": 103.09}, "sites": [["Cd", "4g", 0, 0.3059, 0], ["V", "4i", 0.2267, 0, 0.4083], ["O", "2c", 0, 0, 0.5], ["O", "4i", 0.3949, 0, 0.7113], ["O", "8j", 0.2376, 0.1552, 0.2203]], "relaxed_in": "r²SCAN", "starting_structure": "a calculated one from the Materials Project"}, "values": {"infrared_active_lines": 15, "strongest_line_cm-1": 702, "its_intensity_km_per_mol": 3575, "total_intensity_km_per_mol": 12306, "highest_polar_longitudinal_frequency_cm-1": 996, "lines": [{"frequency_cm-1": 83, "symmetry": "Bg", "relative_intensity": null, "raman_active": true, "kinetic_energy": "Cd 94%"}, {"frequency_cm-1": 100, "symmetry": "Bu (⊥ b)", "relative_intensity": 3, "raman_active": false, "kinetic_energy": "O 91%", "motion": "bends V₂O₇ groups"}, {"frequency_cm-1": 101, "symmetry": "Au (∥ b)", "relative_intensity": 3, "raman_active": false, "kinetic_energy": "O 64%, Cd 24%"}, {"frequency_cm-1": 112, "symmetry": "Bg", "relative_intensity": null, "raman_active": true, "kinetic_energy": "O 42%, Cd 35%, V 23%", "motion": "turns V₂O₇ groups"}, {"frequency_cm-1": 116, "symmetry": "Ag", "relative_intensity": null, "raman_active": true, "kinetic_energy": "Cd 80%"}, {"frequency_cm-1": 129, "symmetry": "Bg", "relative_intensity": null, "raman_active": true, "kinetic_energy": "Cd 56%, O 42%"}, {"frequency_cm-1": 133, "symmetry": "Bu (⊥ b)", "relative_intensity": 7, "raman_active": false, "kinetic_energy": "Cd 47%, V 30%, O 23%"}, {"frequency_cm-1": 159, "symmetry": "Au (∥ b)", "relative_intensity": 0, "raman_active": false, "kinetic_energy": "O 98%", "motion": "bends V₂O₇ groups"}, {"frequency_cm-1": 184, "symmetry": "Bu (⊥ b)", "relative_intensity": 8, "raman_active": false, "kinetic_energy": "Cd 39%, O 34%, V 27%"}, {"frequency_cm-1": 228, "symmetry": "Ag", "relative_intensity": null, "raman_active": true, "kinetic_energy": "O 51%, V 33%, Cd 15%", "motion": "turns V₂O₇ groups"}, {"frequency_cm-1": 253, "symmetry": "Au (∥ b)", "relative_intensity": 5, "raman_active": false, "kinetic_energy": "O 59%, Cd 22%, V 19%", "motion": "bends V₂O₇ groups"}, {"frequency_cm-1": 268, "symmetry": "Ag", "relative_intensity": null, "raman_active": true, "kinetic_energy": "O 92%", "motion": "bends V₂O₇ groups"}, {"frequency_cm-1": 269, "symmetry": "Bg", "relative_intensity": null, "raman_active": true, "kinetic_energy": "O 64%, V 28%", "motion": "stretches Cd–O"}, {"frequency_cm-1": 290, "symmetry": "Bu (⊥ b)", "relative_intensity": 9, "raman_active": false, "kinetic_energy": "O 89%", "motion": "bends V₂O₇ groups"}, {"frequency_cm-1": 304, "symmetry": "Ag", "relative_intensity": null, "raman_active": true, "kinetic_energy": "O 77%, V 21%", "motion": "bends V₂O₇ groups"}, {"frequency_cm-1": 322, "symmetry": "Bu (⊥ b)", "relative_intensity": 2, "raman_active": false, "kinetic_energy": "O 77%, V 22%", "motion": "bends V₂O₇ groups"}, {"frequency_cm-1": 323, "symmetry": "Bg", "relative_intensity": null, "raman_active": true, "kinetic_energy": "O 89%", "motion": "bends V₂O₇ groups"}, {"frequency_cm-1": 341, "symmetry": "Au (∥ b)", "relative_intensity": 0, "raman_active": false, "kinetic_energy": "O 93%", "motion": "bends V₂O₇ groups"}, {"frequency_cm-1": 357, "symmetry": "Ag", "relative_intensity": null, "raman_active": true, "kinetic_energy": "O 78%, V 21%", "motion": "bends V₂O₇ groups"}, {"frequency_cm-1": 370, "symmetry": "Bg", "relative_intensity": null, "raman_active": true, "kinetic_energy": "O 92%", "motion": "bends V₂O₇ groups"}, {"frequency_cm-1": 385, "symmetry": "Bu (⊥ b)", "relative_intensity": 7, "raman_active": false, "kinetic_energy": "O 91%", "motion": "bends V₂O₇ groups"}, {"frequency_cm-1": 449, "symmetry": "Au (∥ b)", "relative_intensity": 0, "raman_active": false, "kinetic_energy": "O 97%", "motion": "bends V₂O₇ groups"}, {"frequency_cm-1": 481, "symmetry": "Ag", "relative_intensity": null, "raman_active": true, "kinetic_energy": "V 68%, O 32%", "motion": "stretches V–O symmetrically"}, {"frequency_cm-1": 702, "symmetry": "Bu (⊥ b)", "relative_intensity": 100, "raman_active": false, "kinetic_energy": "O 82%, V 18%", "motion": "stretches V–O"}, {"frequency_cm-1": 775, "symmetry": "Au (∥ b)", "relative_intensity": 88, "raman_active": false, "kinetic_energy": "O 62%, V 38%", "motion": "stretches V–O antisymmetrically"}, {"frequency_cm-1": 802, "symmetry": "Bu (⊥ b)", "relative_intensity": 93, "raman_active": false, "kinetic_energy": "O 63%, V 37%", "motion": "stretches V–O antisymmetrically"}, {"frequency_cm-1": 827, "symmetry": "Ag", "relative_intensity": null, "raman_active": true, "kinetic_energy": "O 68%, V 32%", "motion": "stretches V–O antisymmetrically"}, {"frequency_cm-1": 855, "symmetry": "Bg", "relative_intensity": null, "raman_active": true, "kinetic_energy": "O 67%, V 33%", "motion": "stretches V–O antisymmetrically"}, {"frequency_cm-1": 891, "symmetry": "Ag", "relative_intensity": null, "raman_active": true, "kinetic_energy": "O 90%", "motion": "stretches V–O symmetrically"}, {"frequency_cm-1": 930, "symmetry": "Bu (⊥ b)", "relative_intensity": 19, "raman_active": false, "kinetic_energy": "O 99%", "motion": "stretches V–O"}]}, "ground_state": {"method": "r²SCAN", "program": "dft", "energy_above_hull_meV_per_atom": 0, "magnetic_order": "none"}, "notes_on_the_results": {"notes": ["The second strongest line, at 802 cm⁻¹, is 93% as strong as the strongest, so a small error could make them change places.", "The Born charges, as means over directions and each element's atoms, are 2.77 for Cd, 4.61 for V and −2.11 for O. A line's dipole needn't follow from the mean Born charges, since their principal values run from −6.62 to −0.49 for O."]}, "run_times": {"this_property": ["r²SCAN DFPT Γ-point phonons, permittivity and Born charges with their ground state (11 atoms, 60 k-points, further k-points of its own for the field's response): 23 s on 16 vCPUs (AMD EPYC)."]}}